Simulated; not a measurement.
{"formula": "TlBiI4", "space_group": "C2/c", "property": "electric field gradients and quadrupole couplings", "method": {"name": "r²SCAN+rVV10", "program": "dft", "known_error": "In our tests on 74 crystals, 83 quadrupole couplings of various elements lay typically 10% from the measured ones, and within 25% four times in five, though small ones can be far off."}, "notes": ["The gradients are for atoms at rest. Vzz is the tensor's principal value of largest size. A coupling is the size of eQVzz/h, for the isotope's tabulated quadrupole moment Q (Stone, IAEA, INDC(NDS)-0833, 2021, and for Bi arXiv:2503.19488). A site's number counts its element's sites in the structure's order. The gradients are calculated with harder PAW data than usual, which can change the gradients at elements other than Bi by about a tenth.", "Spin–orbit coupling is left out, which can move the gradients at and beside Tl, Bi and I. In our tests it moved some heavy elements' by next to nothing, and Bi's in Bi₂Se₃ by over half.", "The remaining notes are on the crystal's structure and ground state.", "Without spin–orbit coupling, the gap in r²SCAN+rVV10 of a compound of Pb, Bi or Po can be far wider than the real one, as it is in PbTe and Bi₂Te₃.", "With spin–orbit coupling a gap in r²SCAN+rVV10 is usually too narrow, so it needn't be nearer the real one than the gap without."], "values": {"sites": {"Tl": {"Vzz_1e21_V_per_m2": 4.18, "asymmetry": 0.59}, "Bi": {"Vzz_1e21_V_per_m2": 1.44, "asymmetry": 0.57, "Vzz_axis": "at 80° to its shortest bond (to I)", "isotope": "209Bi", "quadrupole_coupling_size_MHz": 14.7, "highest_NQR_line_MHz": 2.38}, "I1": {"Vzz_1e21_V_per_m2": -40.3, "asymmetry": 0.13, "isotope": "127I", "quadrupole_coupling_size_MHz": 670, "highest_NQR_line_MHz": 200}, "I2": {"Vzz_1e21_V_per_m2": 38.4, "asymmetry": 0.11, "isotope": "127I", "quadrupole_coupling_size_MHz": 638, "highest_NQR_line_MHz": 191}}}, "structure": {"cell": {"a": 8.673, "b": 19.326, "c": 7.416, "beta": 121.5}, "sites": [["Tl", "4e", 0, 0.1941, 0.25], ["Bi", "4e", 0, 0.4331, 0.25], ["I", "8f", 0.2465, 0.4481, 0.7358], ["I", "8f", 0.2341, 0.3271, 0.2057]], "relaxed_in": "r²SCAN+rVV10", "starting_structure": "a calculated one from the Alexandria database"}, "ground_state": {"method": "r²SCAN+rVV10", "program": "dft", "energy_above_hull_meV_per_atom": 38, "magnetic_order": "none"}, "notes_on_the_results": {"notes": ["By Löwdin's projections, Bi's p orbital along the axis of Vzz holds 0.77 electrons, and the two across it 0.77 each on average. These counts move charge from anions to cations, so they compare only between sites with like neighbours, and to about 0.03 electron. In our tests an imbalance of under 0.2 electron followed the gradient poorly."]}, "run_times": {"this_property": ["r²SCAN+rVV10 single point with electric field gradients (12 atoms, 75 k-points, 800 eV cutoff): 46 s on 16 vCPUs (Intel Xeon).", "r²SCAN+rVV10 single point (12 atoms, 75 k-points): 27 s on 16 vCPUs (Intel Xeon).", "Together these used 19 vCPU-minutes."]}}